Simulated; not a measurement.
{"material": "amorphous SiO₂/largely crystalline HfO₂ with an oxide layer of 50% Ge and 50% Tl", "family": "dipole layers between amorphous silica and largely crystalline hafnia", "design": {"dopant": "Tl", "codopant": "Ge", "share": 50}, "added_cations_1e14_per_cm2": {"Ge": 3.63, "Tl": 3.63}, "method": "Learned potentials made this structure. NEP89 quenched the two films, and PET-MAD relaxed them, and then, with every mass set to 25 u, melted the middle of the stack at 5000 K, held it at 3200 K for 4.5 ps, cooled it to 1400 K in 9 ps and then to 100 K, and relaxed it. r²SCAN at 500 eV (PAW, Γ point, dipole correction) then relaxed it for up to 12 steps, towards 0.12 eV/Å. Atoms tagged 0 stayed where the potentials put them, and those tagged 2 moved as one body. The undoped stacks' and crystalline oxides' values were calculated beforehand in the DFT code, with the same PAW files. A threshold shift is the vacuum step of a blank, which is the same stack with a layer of HfO₂, less this stack's.", "check_against_measurements": "This method missed its check: for six elements, differences between mean shifts were 0.32 V off, where 0.25 was allowed and predicting no change gives 0.44. That supports a large change's direction, and not its size. The other quantities are unchecked. No measured shift was compared for Ge. No measured shift was compared for Tl.", "limits": "There is no silicon channel, gate metal or fixed charge, and the layer was put at the interface by hand. The potentials have no explicit long-range electrostatics. PET-MAD's energies favour large dipoles more than r²SCAN's do, so it probably exaggerates differences between layers. The slab's free faces can set its gap. The melt's height is fixed by an assumed volume for each oxide, which the added thickness mostly repeats.", "note": "This is one small glass. Its step scatters from glass to glass by 0.6 to 1.2 V, depending on the layer, so only the mean of many is a prediction. A state's shares are as the DFT code divides it among the atoms, and another division would give other shares.", "zero_of_the_shifts": "The blank only adds HfO₂ to HfO₂, which should shift nothing, yet its vacuum step lies 0.26 ± 0.05 V from that of the stack with no layer, for an unknown cause. So the zero of these shifts is unsure by about that much, and those from the blank were mostly more negative than the measured ones.", "threshold_shift_of_all_cells_V": {"mean": -0.809, "standard_error": 0.084, "cells": 128, "mean_from_the_stack_with_no_layer": -0.544}, "r2SCAN": {"vacuum_step_hafnia_less_silica_eV": -0.652, "slab_gap_eV": 3.771, "highest_filled_state_shares": {"O": 0.54, "Si": 0.0, "Hf": 0.03, "Tl": 0.42, "Ge": 0.01}, "lowest_empty_state_shares": {"O": 0.55, "Si": 0.17, "Hf": 0.04, "Tl": 0.2, "Ge": 0.05}, "threshold_shift_V": -0.988, "largest_force_left_eV_per_angstrom": 0.11, "dopants": {"Ge": {"effective_coordination_number": 4.18, "oxygen_bond_angstrom": 1.765, "share_of_its_oxygens_on_Si": 0.44, "share_of_its_oxygens_on_Hf": 0.5}, "Tl": {"effective_coordination_number": 3.34, "oxygen_bond_angstrom": 2.654, "share_of_its_oxygens_on_Si": 0.29, "share_of_its_oxygens_on_Hf": 0.71}}, "Si_O_Si_bridges": 43, "oxygens_on_one_Si": 10, "O_O_bonds": 0}, "HSE06_on_that_structure": {"vacuum_step_hafnia_less_silica_eV": -0.699, "slab_gap_eV": 4.424}, "structure_from_the_learned_potentials": {"cell_angstrom": [10.5, 10.5, 29.0], "elements": "O O Si O Si O Si O O O O Si O Si O O Si O O O O O O Si O O O O Si O O O Si Si Si O O Si O O Si O Si O O Si Si O O Si O Si Si O Si Si O O O O O O O O O O O Si O O Si Si O O Hf Hf O O O Hf Hf O O O O Hf Hf O Hf O Hf Hf O O O O O O O Hf Hf O O O O O O O O O Hf Hf O O O Hf Hf O O Hf O Hf O O O O Hf O Hf Hf O Hf Hf O O O O O Hf O Hf O O O Tl O Ge O Ge Tl O O Tl Ge O O O O Tl O Ge O", "tags": "000011001110110101010000001100001000010110110011101011110100011001001010111221221112122122212111212211112111122112121222212221112221122212121221111111111111111111", "positions_angstrom": [[2.664, 7.051, 7.442], [5.564, 3.476, 7.914], [6.219, 0.589, 6.944], [2.446, 10.055, 8.854], [4.328, 4.405, 11.696], [9.405, 10.149, 9.05], [6.163, 3.412, 6.413], [1.375, 8.033, 5.409], [7.518, 0.907, 10.583], [6.678, 6.994, 10.051], [8.625, 0.38, 12.91], [8.824, 4.387, 7.231], [5.21, 8.441, 11.887], [5.754, 2.196, 13.278], [7.292, 1.156, 8.056], [0.573, 9.874, 12.998], [5.41, 6.345, 5.92], [4.068, 7.112, 9.807], [6.736, 7.254, 5.61], [0.699, 0.23, 10.436], [0.376, 8.959, 7.661], [8.032, 5.595, 7.911], [9.531, 3.603, 8.472], [0.558, 3.048, 8.494], [3.46, 4.846, 8.492], [6.916, 9.828, 6.209], [4.719, 3.422, 12.919], [2.922, 10.028, 11.634], [0.179, 8.973, 6.063], [4.008, 6.889, 5.226], [3.392, 2.081, 8.514], [5.607, 4.732, 5.596], [1.52, 5.312, 12.744], [7.649, 8.38, 6.401], [3.836, 6.4, 8.369], [9.908, 4.815, 6.091], [5.872, 1.86, 5.947], [8.232, 1.561, 11.903], [5.21, 6.528, 7.518], [0.885, 8.277, 10.063], [0.557, 2.811, 11.538], [7.77, 8.082, 8.012], [5.295, 7.142, 10.883], [9.225, 6.601, 9.939], [9.162, 8.438, 5.764], [3.307, 0.58, 7.891], [7.913, 6.806, 9.006], [1.982, 5.511, 14.283], [0.497, 4.075, 12.534], [0.934, 4.253, 5.985], [2.808, 4.918, 11.831], [4.21, 3.451, 8.777], [8.172, 0.522, 9.203], [7.2, 2.574, 12.59], [0.804, 9.638, 9.132], [1.456, 0.156, 11.85], [0.987, 2.714, 5.364], [4.599, 3.544, 10.356], [1.383, 4.032, 7.515], [1.86, 5.415, 5.352], [4.829, 0.07, 7.64], [1.074, 3.116, 10.019], [9.516, 2.35, 11.382], [2.594, 0.757, 6.436], [7.766, 3.491, 6.432], [7.506, 4.898, 18.111], [0.278, 0.039, 5.556], [2.464, 6.873, 5.822], [1.51, 1.733, 12.289], [0.528, 1.597, 7.745], [9.489, 9.525, 13.19], [1.073, 1.298, 6.215], [2.51, 3.321, 19.25], [10.215, 7.079, 20.141], [6.281, 3.334, 18.579], [2.521, 8.618, 23.354], [1.051, 8.621, 21.96], [10.097, 3.353, 20.086], [9.022, 8.629, 21.753], [2.523, 1.616, 23.353], [6.293, 6.813, 18.26], [3.404, 7.781, 15.816], [5.008, 5.061, 18.052], [1.376, 10.369, 23.774], [9.814, 8.903, 17.866], [2.522, 5.114, 23.351], [10.439, 3.367, 22.238], [7.362, 1.643, 17.972], [7.776, 5.119, 23.338], [3.82, 6.867, 23.723], [5.185, 6.868, 22.248], [0.891, 10.201, 18.171], [3.819, 10.367, 23.729], [7.621, 10.435, 19.827], [2.22, 10.295, 16.589], [4.91, 6.798, 20.081], [9.022, 1.618, 21.756], [2.44, 10.496, 19.448], [1.054, 5.117, 21.955], [5.183, 10.368, 22.25], [3.602, 5.049, 19.537], [9.131, 8.404, 12.062], [7.702, 6.904, 19.686], [10.297, 5.524, 18.276], [3.768, 8.622, 21.768], [2.303, 5.733, 17.747], [10.245, 1.351, 18.009], [4.929, 3.426, 20.156], [4.891, 10.314, 20.066], [6.297, 8.619, 21.954], [5.186, 3.367, 22.247], [8.862, 5.021, 19.644], [4.83, 1.744, 18.208], [6.3, 1.616, 21.961], [7.632, 3.253, 20.006], [10.441, 6.868, 22.236], [8.719, 8.753, 19.639], [9.072, 6.871, 23.706], [6.629, 10.366, 23.772], [7.774, 8.62, 23.339], [9.025, 5.12, 21.753], [3.499, 8.492, 19.669], [1.375, 3.368, 23.774], [9.071, 10.371, 23.716], [3.772, 1.615, 21.767], [1.747, 8.228, 18.387], [6.028, 10.369, 18.332], [2.379, 6.626, 20.12], [7.777, 1.617, 23.344], [10.437, 10.371, 22.241], [3.82, 3.364, 23.723], [1.882, 6.563, 15.967], [8.928, 1.607, 19.586], [6.3, 5.119, 21.953], [6.63, 3.372, 23.769], [1.378, 6.866, 23.769], [0.033, 7.116, 15.935], [9.07, 3.37, 23.709], [8.803, 8.029, 16.313], [3.771, 5.114, 21.767], [3.526, 1.692, 19.714], [1.053, 1.619, 21.959], [6.631, 6.87, 23.767], [4.841, 8.435, 18.225], [0.762, 3.454, 17.159], [7.191, 6.852, 16.318], [1.022, 6.655, 18.94], [7.365, 8.772, 17.91], [10.241, 7.475, 11.059], [5.524, 5.866, 14.841], [0.736, 6.613, 12.199], [10.21, 10.298, 20.078], [8.274, 1.722, 15.618], [4.356, 9.85, 12.583], [5.921, 2.186, 14.86], [3.678, 9.829, 14.167], [5.223, 5.776, 11.791], [5.136, 10.272, 16.447], [3.727, 2.242, 15.867], [5.347, 0.789, 12.527], [3.668, 9.52, 15.909], [8.988, 9.114, 14.672]]}, "structure_after_r2SCAN": {"cell_angstrom": [10.5, 10.5, 29.0], "elements": "O O Si O Si O Si O O O O Si O Si O O Si O O O O O O Si O O O O Si O O O Si Si Si O O Si O O Si O Si O O Si Si O O Si O Si Si O Si Si O O O O O O O O O O O Si O O Si Si O O Hf Hf O O O Hf Hf O O O O Hf Hf O Hf O Hf Hf O O O O O O O Hf Hf O O O O O O O O O Hf Hf O O O Hf Hf O O Hf O Hf O O O O Hf O Hf Hf O Hf Hf O O O O O Hf O Hf O O O Tl O Ge O Ge Tl O O Tl Ge O O O O Tl O Ge O", "tags": "000011001110110101010000001100001000010110110011101011110100011001001010111221221112122122212111212211112111122112121222212221112221122212121221111111111111111111", "positions_angstrom": [[2.664, 7.051, 7.442], [5.564, 3.476, 7.914], [6.219, 0.589, 6.944], [2.446, 10.055, 8.854], [4.359, 4.3, 11.69], [9.445, 10.186, 9.019], [6.163, 3.412, 6.413], [1.375, 8.033, 5.409], [7.511, 0.744, 10.605], [6.693, 6.914, 10.045], [8.722, 0.276, 12.932], [8.824, 4.387, 7.231], [5.264, 8.377, 11.849], [5.837, 2.094, 13.291], [7.292, 1.156, 8.056], [0.68, 9.781, 13.027], [5.41, 6.345, 5.92], [4.078, 7.087, 9.81], [6.736, 7.254, 5.61], [0.716, 0.132, 10.481], [0.376, 8.959, 7.661], [8.032, 5.595, 7.911], [9.531, 3.603, 8.472], [0.558, 3.048, 8.494], [3.46, 4.846, 8.492], [6.916, 9.828, 6.209], [4.792, 3.3, 12.89], [3.006, 10.07, 11.62], [0.179, 8.973, 6.063], [4.008, 6.889, 5.226], [3.392, 2.081, 8.514], [5.607, 4.732, 5.596], [1.541, 5.176, 12.686], [7.649, 8.38, 6.401], [3.836, 6.4, 8.369], [9.908, 4.815, 6.091], [5.872, 1.86, 5.947], [8.27, 1.418, 11.897], [5.21, 6.528, 7.518], [0.939, 8.206, 10.005], [0.531, 2.728, 11.502], [7.77, 8.082, 8.012], [5.311, 7.065, 10.879], [9.257, 6.586, 9.913], [9.162, 8.438, 5.764], [3.307, 0.58, 7.891], [7.933, 6.797, 9.005], [2.047, 5.254, 14.214], [0.422, 4.029, 12.441], [0.934, 4.253, 5.985], [2.813, 4.727, 11.778], [4.21, 3.451, 8.777], [8.178, 0.499, 9.196], [7.273, 2.463, 12.588], [0.822, 9.606, 9.138], [1.511, 0.106, 11.872], [0.987, 2.714, 5.364], [4.656, 3.489, 10.332], [1.383, 4.032, 7.515], [1.86, 5.415, 5.352], [4.829, 0.07, 7.64], [1.089, 3.057, 10.005], [9.512, 2.215, 11.287], [2.594, 0.757, 6.436], [7.766, 3.491, 6.432], [7.725, 4.305, 17.931], [0.278, 0.039, 5.556], [2.464, 6.873, 5.822], [1.484, 1.688, 12.302], [0.528, 1.597, 7.745], [9.595, 9.414, 13.194], [1.073, 1.298, 6.215], [2.745, 2.699, 19.051], [10.454, 6.492, 19.955], [6.492, 2.734, 18.399], [2.749, 8.005, 23.174], [1.278, 8.008, 21.781], [10.322, 2.748, 19.908], [9.249, 8.016, 21.574], [2.751, 1.003, 23.174], [6.532, 6.208, 18.107], [3.571, 7.385, 15.575], [5.225, 4.447, 17.869], [1.603, 9.756, 23.595], [9.99, 8.373, 17.725], [2.75, 4.501, 23.172], [10.666, 2.754, 22.059], [7.597, 1.063, 17.783], [8.003, 4.507, 23.158], [4.048, 6.254, 23.544], [5.413, 6.256, 22.069], [1.09, 9.62, 18.059], [4.046, 9.754, 23.549], [7.847, 9.86, 19.654], [2.52, 9.858, 16.584], [5.146, 6.193, 19.883], [9.25, 1.006, 21.576], [2.644, 9.84, 19.363], [1.281, 4.504, 21.776], [5.41, 9.755, 22.071], [3.82, 4.434, 19.348], [9.234, 8.335, 12.03], [7.942, 6.288, 19.525], [10.536, 4.892, 18.111], [3.995, 8.009, 21.588], [2.535, 5.138, 17.547], [10.478, 0.762, 17.854], [5.148, 2.809, 19.973], [5.119, 9.705, 19.88], [6.525, 8.007, 21.775], [5.414, 2.754, 22.068], [9.086, 4.41, 19.469], [5.038, 1.129, 18.032], [6.527, 1.004, 21.782], [7.85, 2.66, 19.819], [10.668, 6.256, 22.057], [8.927, 8.159, 19.49], [9.3, 6.259, 23.527], [6.857, 9.753, 23.593], [8.002, 8.007, 23.16], [9.253, 4.507, 21.574], [3.724, 7.901, 19.483], [1.603, 2.756, 23.595], [9.298, 9.758, 23.537], [3.999, 1.002, 21.588], [1.944, 7.591, 18.079], [6.264, 9.796, 18.156], [2.609, 6.04, 19.93], [8.004, 1.004, 23.164], [10.665, 9.758, 22.061], [4.047, 2.751, 23.544], [2.023, 6.231, 15.933], [9.148, 1.018, 19.408], [6.527, 4.507, 21.774], [6.858, 2.759, 23.59], [1.605, 6.253, 23.59], [0.143, 6.699, 15.773], [9.298, 2.757, 23.53], [8.942, 7.611, 16.147], [3.999, 4.501, 21.588], [3.74, 1.066, 19.544], [1.281, 1.006, 21.779], [6.859, 6.257, 23.588], [5.021, 7.854, 18.021], [0.956, 2.877, 16.934], [7.409, 6.329, 16.152], [1.244, 6.039, 18.769], [7.552, 8.16, 17.812], [10.328, 7.4, 11.028], [5.568, 5.444, 14.829], [0.853, 6.538, 12.146], [10.436, 9.694, 19.919], [8.467, 1.818, 15.51], [4.418, 9.758, 12.567], [6.033, 2.093, 14.876], [3.722, 9.658, 14.131], [5.207, 5.7, 11.783], [5.482, 9.682, 16.235], [3.804, 1.859, 15.812], [5.433, 0.677, 12.581], [3.912, 9.093, 15.797], [9.129, 8.911, 14.651]]}, "run_times": ["melt and quench of 2 cells with the learned potential PET-MAD, 64 runs (162 atoms): 2,270 to 5,699 s each on 4 vCPUs (AMD EPYC, Intel Xeon).", "r²SCAN relaxation, 128 runs (162 atoms): 89 to 699 s each on 16 vCPUs (AMD EPYC, Intel Xeon).", "HSE06 single point, 4 runs (162 atoms): 408 to 1,136 s each on 16 vCPUs (AMD EPYC, Intel Xeon)."]}